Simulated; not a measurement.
{"formula": "Ag2SnSiTe4", "space_group": "Fmm2", "property": "Seebeck coefficient against doping and temperature", "of": {"carriers": "holes"}, "method": {"name": "Boltzmann equation at a constant relaxation time, on r²SCAN's bands with spin–orbit coupling and without rVV10", "program": "The DFT code and BoltzTraP2 26.3.1", "known_error": "In our tests on 18 doped crystals with gaps under 1 eV in r²SCAN, it missed 76 measured coefficients by 24 μV/K in the median, and nine in ten by under 100."}, "notes": ["BoltzTraP2 interpolated the bands from 471 k-points that symmetry leaves distinct, and misses further points near the edges by about 1 meV.", "The undoped values hang on the gap, and the coefficient above all on the assumption that electrons and holes have the same relaxation time. At 300 K they hold only for a perfect crystal, since a real one's defects can outnumber so few carriers.", "Each mass is that of one parabolic band with as many holes and the same conductivity or Seebeck coefficient. Those are of the holes alone, and count the undoped crystal's own among them.", "The values without an axis are for grains of all orientations side by side.", "While one sign of carrier conducts, the coefficient depends on how the relaxation time changes with energy, and not on its length. The second set of values has scattering in proportion to the density of states, which in doped crystals missed measurements by more, nearly always falling short, and sometimes had the wrong sign.", "The highest power factor is sought among the dopings of 10¹⁷ to 10²¹ per cm³ that give the coefficient the carriers' own sign, and leave the Fermi level within 0.5 eV of the gap.", "Doping only moves the Fermi level in the static crystal's bands, which is crude at 10²¹ per cm³. Phonon drag and polarons are left out, and whether the crystal can be so doped or so heated isn't calculated.", "The remaining notes are on the crystal's structure and ground state.", "r²SCAN+rVV10 puts Cu's and Ag's filled d levels too high, so such a compound's gap is typically 0.6 to 1.1 eV too narrow, and can close."], "caution": "Some of these results are doubtful; see the notes after them.", "values": {"net_doping_per_cm3": [1e+18, 1e+19, 1e+20, 1e+21], "seebeck_coefficient_microvolt_per_K": {"300 K": [499, 309, 146, 50], "600 K": [358, 417, 234, 90], "900 K": [-19, 286, 287, 121]}, "seebeck_coefficient_with_scattering_by_density_of_states_microvolt_per_K": {"300 K": [381, 197, 75, 7], "600 K": [-212, 283, 144, 28], "900 K": [-244, -151, 174, 54]}, "seebeck_coefficient_by_axis_microvolt_per_K": {"a": {"300 K": [476, 286, 136, 47], "600 K": [300, 405, 227, 90], "900 K": [-67, 245, 283, 122]}, "b": {"300 K": [556, 357, 162, 59], "600 K": [463, 441, 250, 100], "900 K": [68, 352, 302, 129]}, "c": {"300 K": [482, 293, 136, 33], "600 K": [315, 397, 215, 65], "900 K": [-42, 249, 262, 93]}}, "conductivity_over_relaxation_time_1e18_per_ohm_m_s": {"300 K": [0.068, 0.68, 6.6, 46], "600 K": [0.088, 0.59, 5.7, 42], "900 K": [0.56, 0.7, 4.8, 38]}, "conductivity_over_relaxation_time_by_axis_1e18_per_ohm_m_s": {"a": {"300 K": [0.099, 0.96, 8.2, 55], "600 K": [0.12, 0.75, 7.0, 50], "900 K": [0.8, 0.91, 5.8, 45]}, "b": {"300 K": [0.056, 0.6, 7.3, 59], "600 K": [0.089, 0.66, 6.7, 57], "900 K": [0.53, 0.79, 6.0, 51]}, "c": {"300 K": [0.049, 0.48, 4.3, 24], "600 K": [0.057, 0.37, 3.4, 21], "900 K": [0.35, 0.41, 2.6, 18]}}, "undoped_seebeck_coefficient_microvolt_per_K": {"300 K": -167, "600 K": -68, "900 K": -64}, "undoped_seebeck_coefficient_with_scattering_by_density_of_states_microvolt_per_K": {"300 K": -638, "600 K": -355, "900 K": -244}, "undoped_seebeck_coefficient_by_axis_microvolt_per_K": {"a": {"300 K": -198, "600 K": -134, "900 K": -106}, "b": {"300 K": -73, "600 K": 85, "900 K": 15}, "c": {"300 K": -198, "600 K": -106, "900 K": -81}}, "undoped_conductivity_over_relaxation_time_1e18_per_ohm_m_s": {"300 K": 0.0004, "600 K": 0.075, "900 K": 0.57}, "undoped_conductivity_over_relaxation_time_by_axis_1e18_per_ohm_m_s": {"a": {"300 K": 0.0006, "600 K": 0.11, "900 K": 0.84}, "b": {"300 K": 0.00029, "600 K": 0.062, "900 K": 0.53}, "c": {"300 K": 0.0003, "600 K": 0.052, "900 K": 0.36}}, "undoped_carriers_of_each_sign_per_cm3": {"300 K": 2100000000000000.0, "600 K": 4.4e+17, "900 K": 4.1e+18}, "fermi_level_below_the_valence_band_top_eV": {"300 K": [-0.07, -0.01, 0.08, 0.25], "600 K": [-0.21, -0.1, 0.03, 0.23], "900 K": [-0.28, -0.21, -0.03, 0.2]}, "conductivity_mass_in_electron_masses": {"300 K": [0.42, 0.42, 0.43, 0.61], "600 K": [0.47, 0.48, 0.5, 0.66], "900 K": [0.57, 0.57, 0.59, 0.74]}, "seebeck_mass_in_electron_masses": {"300 K": [1.0, 1.1, 1.3, 1.7], "600 K": [1.3, 1.3, 1.4, 1.6], "900 K": [1.4, 1.4, 1.5, 1.5]}, "highest_power_factor_over_relaxation_time_1e10_W_per_m_K2_s": {"300 K": 14, "600 K": 39, "900 K": 60}, "doping_at_that_power_factor_per_cm3": {"300 K": 1e+20, "600 K": 4e+20, "900 K": 5e+20}, "seebeck_coefficient_at_that_power_factor_microvolt_per_K": {"300 K": 123, "600 K": 139, "900 K": 162}, "gap_of_these_bands_eV": 0.42}, "structure": {"cell": {"a": 8.393, "b": 10.128, "c": 11.712}, "sites": [["Ag", "8b", 0.25, 0.25, 0], ["Sn", "4a", 0, 0, 0.2207], ["Si", "4a", 0, 0, 0.7647], ["Te", "8c", 0, 0.2112, 0.6557], ["Te", "8d", 0.2421, 0, 0.8972]], "relaxed_in": "r²SCAN+rVV10", "starting_structure": "a calculated one from the Alexandria database"}, "ground_state": {"method": "r²SCAN+rVV10", "program": "dft", "energy_above_hull_meV_per_atom": 71, "magnetic_order": "none"}, "notes_on_the_results": {"notes": ["The undoped crystal's own electrons and holes change the coefficient by 10 μV/K or more up to 10¹⁸ per cm³ at 600 K and up to 10¹⁹ at 900 K, and the second set's often at heavier doping and lower temperature too. Those values, of which some even have their sign reversed, hang on the gap, and on giving electrons and holes the same relaxation time. r²SCAN usually makes a gap too narrow. HSE06 gives these bands a gap of 0.70 eV.", "The bands have a gap of 0.42 eV, against a gap of 0.50 eV without spin–orbit coupling.", "Within 0.3 eV of their top, the valence bands have maxima at Γ (one valley), at the zone-boundary point k = (1, 0, 0) (one valley, 0.04 eV lower), at a point near k = (0.08, 0.5, 1) (2 valleys, in one spin–orbit branch, 0.04 eV lower) and at a point near k = (0, 0.5, 1) (2 valleys, in one spin–orbit branch, 0.06 eV lower). Here k is in the reciprocal axes of the conventional cell. Valleys with a barrier of under 15 meV between them count as one. Where the coupling parts the spins, a valley that is named for a point may lie beside it."]}, "run_times": {"this_property": ["r²SCAN single point, 2 runs (8 atoms): 12 s (36 k-points) and 27 s (192 k-points) on 4 vCPUs (AMD EPYC).", "r²SCAN single point with band energies, 2 runs (8 atoms, 105 k-points): 20 s (bands at 15 k-points) and 49 s (bands at 95 k-points) on 4 vCPUs (AMD EPYC).", "r²SCAN+SOC single point with band energies, 4 runs (8 atoms, 72 k-points): from 36 s (bands at 42 k-points) to 2.7 min (bands at 232 k-points) on 16 vCPUs (Intel Xeon), summing to 5.3 min.", "BoltzTraP2, band interpolation and Boltzmann transport (8 atoms, 12 bands, 471 irreducible k-points): 20 s on 4 vCPUs (AMD EPYC).", "BoltzTraP2, band interpolation and search for valleys (8 atoms, 12 bands, 471 irreducible k-points): 16 s on 4 vCPUs (AMD EPYC).", "Together these used 94 vCPU-minutes."]}}